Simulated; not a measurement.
{"formula": "SrTe", "space_group": "Fm-3m", "property": "phonon spectrum", "method": {"name": "harmonic phonons by finite displacements in r²SCAN+rVV10", "program": "The DFT code for the forces and phonopy 4.13 for the interpolation, with our own scripts for the force constants and sums", "known_error": "In our tests of r²SCAN on insulators without moments, the highest optical frequency at Γ, without any longitudinal shift, was typically 1.3% from the measured one (91 crystals) and the entropy at 298 K 1.2% (62), with nine in ten within about 6 and 4%, but one soft polar mode was 30% too low."}, "notes": ["The force constants are from frozen waves at 11 distinct wavevectors, on a superlattice that is at least 23 Å across.", "The LO–TO splitting is from Born charges and ε∞ found by perturbation theory with r²SCAN.", "The optical frequencies at Γ are without the shift of the longitudinal modes.", "The sums over the modes are given whether or not the crystal survives to each temperature, and leave out anharmonicity and thermal expansion.", "An instability between the calculated wavevectors could be missed, as could a weak one to a uniform strain.", "The Debye temperature is that of a Debye spectrum with the same mean frequency, and can lie far from the usual one, which rests on the sound waves.", "The dispersion's lines are in the reciprocal axes of the conventional cell, and run from Γ up to the wave that doubles the primitive cell. A point with * is interpolated, which is least sure for the lowest branches, and can make a real mode imaginary. At ζ = 0 the longitudinal modes have their shift for that direction.", "The values leave out spin–orbit coupling.", "The remaining notes are on the crystal's structure and ground state.", "The gap in r²SCAN+rVV10 is typically 20 to 30% too narrow, by our tests.", "With spin–orbit coupling a gap in r²SCAN+rVV10 is usually too narrow, so it needn't be nearer the real one than the gap without."], "values": {"has_imaginary_modes": false, "highest_frequency_cm-1": 167, "optical_frequencies_at_gamma_cm-1": [122, 122, 122], "highest_longitudinal_frequency_at_gamma_cm-1": 167, "frequencies_at_zone_boundary_cm-1": {"X": [50, 50, 75, 125, 125, 131], "L": [88, 88, 97, 97, 109, 151]}, "dispersion_cm-1": {"(ζ, 0, 0)": {"ζ = 0": [0, 0, 0, 122, 122, 167], "ζ = 1/4*": [21, 21, 52, 122, 122, 159], "ζ = 1/2": [38, 38, 93, 124, 124, 131], "ζ = 3/4*": [47, 47, 93, 123, 125, 125], "ζ = 1": [50, 50, 75, 125, 125, 131]}, "(ζ, ζ, 0)": {"ζ = 0": [0, 0, 0, 122, 122, 167], "ζ = 1/4": [31, 49, 62, 115, 123, 159], "ζ = 1/2": [56, 87, 97, 102, 126, 136], "ζ = 3/4": [67, 70, 82, 116, 129, 130], "ζ = 1": [50, 50, 75, 125, 125, 131]}, "(ζ, ζ, ζ)": {"ζ = 0": [0, 0, 0, 122, 122, 167], "ζ = 1/8*": [27, 27, 37, 120, 120, 165], "ζ = 1/4*": [52, 52, 71, 116, 116, 161], "ζ = 3/8*": [74, 74, 98, 107, 107, 155], "ζ = 1/2": [88, 88, 97, 97, 109, 151]}}, "density_of_states": {"bin_width_cm-1": 10, "percent_of_modes": [0, 0, 1, 2, 4, 7, 9, 10, 9, 9, 7, 12, 19, 6, 4, 2, 1]}, "mean_frequency_cm-1": 98, "mean_frequency_by_element_cm-1": {"Sr": 106, "Te": 90}, "debye_temperature_of_the_mean_frequency_K": 188, "widest_gap_cm-1": 0, "zero_point_energy_meV_per_atom": 18.3, "vibrational_free_energy_meV_per_atom": {"50 K": 17, "100 K": 10, "200 K": -20, "298 K": -61, "600 K": -233, "1000 K": -521}, "vibrational_entropy_J_per_K_mol_atoms": {"50 K": 7.7, "100 K": 20.0, "200 K": 35.7, "298 K": 45.3, "600 K": 62.6, "1000 K": 75.3}, "isochoric_heat_capacity_J_per_K_mol_atoms": {"50 K": 13.5, "100 K": 21.0, "200 K": 23.8, "298 K": 24.4, "600 K": 24.8, "1000 K": 24.9}, "isochoric_specific_heat_at_298_K_J_per_g_K": 0.227, "mean_on_site_force_constant_N_per_m": {"Sr": 63, "Te": 67}, "rms_displacement_along_one_axis_at_298_K_Å": {"Sr": 0.11, "Te": 0.105}, "rms_displacement_along_one_axis_at_0_K_Å": {"Sr": 0.045, "Te": 0.041}}, "structure": {"cell": {"a": 6.666}, "sites": [["Sr", "4a", 0, 0, 0], ["Te", "4b", 0.5, 0.5, 0.5]], "relaxed_in": "r²SCAN+rVV10", "starting_structure": "a calculated one from the Materials Project"}, "ground_state": {"method": "r²SCAN+rVV10", "program": "dft", "energy_above_hull_meV_per_atom": 0, "magnetic_order": "none"}, "notes_on_the_results": {"notes": ["The zone's boundary is listed only where a wave doubles the cell. The softest mode there has 60% of its kinetic energy on Te and 40% on Sr, and moves the atoms mostly across the wavevector.", "The spectrum has no gap wider than 6 cm⁻¹."]}, "run_times": {"this_property": ["r²SCAN+rVV10 single point, 6 runs: from 5 s (2 atoms, 8×8×8 k-mesh) to 22 s (4 atoms, 256 k-points) on 4 vCPUs (AMD EPYC), summing to 94 s.", "r²SCAN+rVV10 single point, 11 runs: from 11 s (8 atoms, 128 k-points) to 30 s (16 atoms, 64 k-points) on 16 vCPUs (AMD EPYC), summing to 4.0 min.", "r²SCAN DFPT permittivity and Born charges with their ground state (2 atoms, 6×6×6 k-mesh, further k-points of its own for the field's response): 11 s on 4 vCPUs (AMD EPYC).", "phonopy, phonon spectrum and thermal properties from given force constants (2 atoms): 2 s on 4 vCPUs (AMD EPYC).", "phonopy, phonon density of states from given force constants (2 atoms): 3 s on 4 vCPUs (AMD EPYC).", "phonopy, phonon dispersion from given force constants (2 atoms): 2 s on 4 vCPUs (AMD EPYC).", "Together these used 71 vCPU-minutes."]}}